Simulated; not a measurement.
{"formula": "La3Mo4O16F", "space_group": "P-1", "property": "point defect", "of": {"defect": "F vacancy"}, "method": {"name": "r²SCAN supercell at one k-point, searched from several starting structures in PBEsol, corrected for its size, and set against HSE06's band edges", "program": "VASP 6.6.1, with our DFT code for the band edges and the permittivity, our DFT code for the search for higher spins, and pydefect 0.10.1 for the correction", "known_error": "Seven anion vacancies' levels were 0.6 eV from measured ones on average; formation energies were 0.5 eV off for Schottky and Frenkel pairs, nearly all in halides, and a like calculation of neutral oxygen vacancies was 0.8 eV off."}, "notes": ["Charges from +1 to −1 were calculated, in a supercell of 96 atoms whose images lie 9.4 Å apart. There, at one mean-value k-point, away from Γ, VASP relaxed five defect structures with PBEsol, and then, with r²SCAN, the best at each charge that the defect held. A relaxation stops, often at its first step in the second functional, once it is predicted to gain under 4 meV more in the first or 8 meV in the second, and that gain is counted. One that runs out of steps may have up to 50 meV left. The size correction (after Kumagai and Oba) uses a static permittivity of 11.8 to 14.1 by axis.", "In such a compound of Mo, HSE06's gap may be too wide as well as too narrow, and the levels' depths err with it. The edges' error also passes into the formation energies of charged states, and of those with a shallow or localised carrier.", "The remaining notes are on the crystal's structure and ground state.", "In a wide-gap oxide of Ti, V, Nb, Ta, Mo or W, the gap in r²SCAN is typically 0 to 15% below the measured edge of absorption, by our tests."], "caution": "Some of these results are doubtful; see the notes after them.", "structure": {"cell": {"a": 7.255, "b": 7.461, "c": 14.74, "alpha": 102.36, "beta": 101.33, "gamma": 100.24}, "sites": [["La", "2i", 0.1085, 0.1643, 0.2389], ["La", "2i", 0.2162, 0.7206, 0.3774], ["La", "2i", 0.2797, 0.6555, 0.1052], ["Mo", "2i", 0.1603, 0.4255, 0.8309], ["Mo", "2i", 0.2286, 0.2598, 0.4883], ["Mo", "2i", 0.3089, 0.0918, 0.015], ["Mo", "2i", 0.4003, 0.9246, 0.6715], ["O", "2i", 0.0291, 0.7859, 0.2139], ["O", "2i", 0.0697, 0.2275, 0.5616], ["O", "2i", 0.0915, 0.5448, 0.9321], ["O", "2i", 0.1249, 0.543, 0.7412], ["O", "2i", 0.1429, 0.9613, 0.9081], ["O", "2i", 0.164, 0.4168, 0.4186], ["O", "2i", 0.191, 0.9176, 0.7151], ["O", "2i", 0.2086, 0.0572, 0.3921], ["O", "2i", 0.24, 0.3051, 0.0436], ["O", "2i", 0.2631, 0.9957, 0.1141], ["O", "2i", 0.3346, 0.8928, 0.5466], ["O", "2i", 0.3951, 0.388, 0.8611], ["O", "2i", 0.4349, 0.8498, 0.2765], ["O", "2i", 0.4505, 0.8272, 0.0001], ["O", "2i", 0.4635, 0.3375, 0.5595], ["O", "2i", 0.4752, 0.2444, 0.3], ["F", "2i", 0.2317, 0.4854, 0.2309]], "relaxed_in": "r²SCAN", "starting_structure": "a calculated one from the Materials Project"}, "values": {"host_band_gap_eV": 5.09, "stable_charges": null, "transition_levels": [{"charges": "+1/0", "above_valence_band_eV": 4.2, "below_conduction_band_eV": 0.89}], "formation_energy_with_fermi_level_at_valence_band_top_eV": {"+1": -2.56, "0": 1.64}, "formation_energy_with_fermi_level_in_mid_gap_eV": -0.01, "growth_for_these_energies": {"favours_the_defect": "most", "chemical_potentials_from_elements_at_0_K_eV": {"F": -3.75}, "in_equilibrium_with": ["the phases into which the crystal would decompose, in its place", "solid LaF₃ from the Materials Project", "solid La₂Mo₃O₁₂ from the Materials Project", "solid MoO₂ from the Materials Project", "solid La₆Mo₈O₃₃"]}, "opposite_growth": {"chemical_potentials_from_elements_at_0_K_eV": {"F": -2.95}, "in_equilibrium_with": ["the phases into which the crystal would decompose, in its place", "O₂ gas at 1000 K and 1 bar", "solid LaF₃ from the Materials Project", "solid La₂Mo₃O₁₂ from the Materials Project", "solid MoO₃ from the Materials Project"], "adds_to_formation_energy_eV": 0.81}, "unpaired_electrons": {"+1": 0, "0": 1}, "capture_of_a_carrier": {"charge_before": 0, "captures": "hole", "zero_phonon_line_eV": 4.2, "relaxation_energy_eV": 1.27, "mean_phonon_energy_meV": 72, "huang_rhys_factor": 17.7, "classical_barrier_to_nonradiative_capture_eV": 1.68, "emission_peak_if_radiative_eV": 2.93, "emission_width_at_300_K_eV": 0.76}}, "ground_state": {"method": "r²SCAN", "program": "our DFT code", "energy_above_hull_meV_per_atom": 8, "magnetic_order": "none"}, "notes_on_the_results": {"notes": ["Aligned by the mean electrostatic potential, HSE06's valence-band top lies 0.69 eV below r²SCAN's, and its conduction-band bottom 0.40 eV above r²SCAN's, whose gap is 4.00 eV with the supercell's settings. Unless it is said below, a deep level stays put while those edges move, so its depth changes by that edge's shift.", "It isn't known whether the defect can turn negative.", "At a charge of +1, its 3 nearest La (at first 2.44 to 2.51 Å away) move about 0.15 Å outwards, and its 6 nearest O (at first 2.68 to 2.95 Å away) move by up to 0.1 Å outwards and 0.7 Å inwards. At a charge of 0, with one unpaired electron and 80% of the atoms' spin on one Mo, its 3 nearest La (at first 2.44 to 2.51 Å away) move about 0.1 Å outwards, and its 6 nearest O (at first 2.68 to 2.95 Å away) move by up to 0.1 Å outwards and 0.9 Å inwards.", "These energies put the crystal 8 meV per atom above its competing phases of other formulas, which is within the functional's error, so it is taken as level with them, which narrows the chemical potentials' range or fixes them.", "Where a closed shell's last filled and first empty orbitals lay close in energy and were at least partly localised, our DFT code relaxed it in r²SCAN both without spin and as a triplet. For the charge of −1, where they lay 0.12 eV apart, the triplet was then relaxed in VASP too, and there it lies 0.72 eV lower than the closed shell once the spread carriers have moved with the band edges (0.32 eV lower before), and so takes its place. No state with opposed spins and no net moment was sought.", "At a charge of 0 the defect can capture a hole from the valence-band top, which frees 4.20 eV. The atoms then move, by 3.4 amu^½ Å in mass-weighted distance, and give 1.27 eV to phonons, so the emission peaks at 2.93 eV. Of that relaxation, 0.30 eV is the correction for the cell's size, mostly for the ions' polarisation beyond it. The motion and its forces are only those within the cell. By the forces that set off that motion, the phonons' mean energy is 72 meV, and so the Huang–Rhys factor is 18. That makes the band 0.71 eV wide at half its height in the cold, and 0.76 eV at 300 K. The two states' parabolas cross 1.7 eV up, which is the classical barrier to capture without light. Any error in HSE06's gap passes into these energies. Stiff modes rule the phonons' mean energy, so the Huang–Rhys factor is a lower bound. The hole is taken from its band's edge, though by this method it first traps itself in this crystal, by 1.06 eV, which would lower the zero-phonon line by as much. In our tests in GaN, this method's emission peaks were 0.15 to 0.9 eV too low.", "This method gives each carrier all of its band edge's move from r²SCAN to HSE06, or none of it, though a carrier may really take a part. Carriers in a wide orbital are given all of it, which raises the calculated state by 0.4 eV at a charge of −1, and may be too much. So the energy at a charge of −1 turns on that, and isn't settled. That leaves the list of stable charges unsettled.", "With the Fermi level at the valence-band top, O on F's site and a distant vacancy of O together seem to cost less, so there this vacancy may turn into such a pair.", "These numbers aren't settled, and are only for information. The charges that came out stable are +1 and 0.", "F₂ and O₂ are taken as no richer than at 1000 K and 1 bar, and all else is at 0 K. With the Fermi level less than 2.56 eV above the valence-band top its energy is below zero, so it would form until it had pushed the Fermi level back.", "Separate calculations, on this crystal or similar ones, suggest that, at a charge of −1, the vacancy may have a lower structure than this search found, in which an atom of another element has left its own site for the empty one. So the values that this is estimated to change most aren't given, and others may be off by some tenths of an eV. The other values and notes are for the structures that were found, which may persist behind a barrier that wasn't calculated."]}, "run_times": {"this_property": ["Our DFT code, r²SCAN single point (48 atoms, 18 k-points): 17 s on 16 vCPUs (AMD EPYC).", "Our DFT code, HSE06 single point with band energies (48 atoms, 8 k-points, bands at 5 k-points): 8.1 min on 32 vCPUs (AMD EPYC).", "Our DFT code, r²SCAN single point with band energies (48 atoms, 32 k-points, bands at 4 k-points): 11 s on 16 vCPUs (AMD EPYC).", "Our DFT code, r²SCAN DFPT Γ-point phonons, permittivity and Born charges with their ground state (48 atoms, 18 k-points, further k-points of its own for the field's response): 5.0 min on 16 vCPUs (AMD EPYC).", "pydefect, finite-size charge corrections, 9 runs: 2 to 3 s each on 4 vCPUs (AMD EPYC), summing to 25 s.", "Our DFT code, r²SCAN relaxation of a supercell's atoms, to compare its spins (95 atoms, 1 k-point, 4 steps): 3.9 min on 4 vCPUs (Intel Xeon).", "Our DFT code, r²SCAN relaxation of a supercell's atoms, to compare its spins (95 atoms, 1 k-point, spin-polarised, 8 steps): 3.3 min on 16 vCPUs (Intel Xeon).", "Its runs, timed or not, include those on the perfect crystal, and any on an element, but not those behind its hull of competing phases."]}}